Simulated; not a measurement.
{"formula": "SrMgNiF6", "space_group": "P-31c", "property": "pair of antisites", "of": {"defect": "Mg and Ni on each other's sites", "charge": 0}, "method": {"name": "r²SCAN+U (U = 2.4 eV on Ni) supercell, relaxed in a fixed cell", "program": "dft", "known_error": "It wasn't checked against measurement; in our tests larger cells changed it by up to 0.52 eV, and may change it by more where the two atoms aren't neighbours or leave their sites."}, "notes": ["Two nearby atoms of unlike elements, from among Mg, Ni and Sr, were exchanged in a ferromagnetic supercell of 72 atoms that repeats every 10.4 Å, and all atoms were relaxed in the fixed cell.", "Only the neutral defect was calculated, though in a crystal with a gap a charged one may cost less.", "The remaining notes are on the crystal's structure and ground state.", "In our tests on five chlorides and bromides, the gap in r²SCAN with a U was up to 1.5 eV too narrow. We have tested no fluoride, whose gap may be several eV too narrow.", "r²SCAN+U can choose the wrong magnetic order, or give one to a crystal that really has none."], "caution": "Some of these results are doubtful; see the notes after them.", "values": {"energy_to_exchange_two_nearby_atoms_eV": 0.0}, "structure": {"cell": {"a": 5.235, "c": 10.438}, "sites": [["Sr", "2b", 0, 0, 0], ["Mg", "2c", "1/3", "2/3", 0.25], ["Ni", "2d", "2/3", "1/3", 0.25], ["F", "12i", 0.0034, 0.3673, 0.1447]], "relaxed_in": "r²SCAN+U (U = 2.4 eV on Ni)", "starting_structure": "a calculated one from the Alexandria database"}, "ground_state": {"method": "r²SCAN+U", "program": "dft", "energy_above_hull_meV_per_atom": 18, "magnetic_order": "ferromagnetic", "kind_of_order_is_decided_in_this_method": false}, "notes_on_the_results": {"notes": ["The cheapest pair is Mg–Ni (3.02 Å), whose exchange takes 0.00 eV.", "The mean distance to the atoms that were nearest to each site goes from 1.98 to 2.01 Å with Ni on Mg's site (6 F) and from 2.01 to 1.99 Å with Mg on Ni's site (6 F).", "The exchanged atoms' moments: Ni +1.8 μB, against +1.8 on its own site. Each is counted in a sphere whose size follows the atom's shortest bond, so part of a change can come from that. The crystal's gap in r²SCAN+U is 5.54 eV, and the swap leaves no level deep in it, and no free electrons or holes.", "With a U, electrons can settle in several states. Those beside the swap weren't fully searched, and no start moved an electron between atoms, so a lower state may have been missed.", "A learned potential (PET-OMat) gave DFT its first guess, and found no other low minimum by pushing the atoms around this pair, leaving aside any in which it goes back. Further pairs were relaxed only with that potential, which puts Mg–Sr (3.99 Å) and Ni–Sr (3.99 Å) higher, though it can misrank them.", "The remaining notes are on the crystal's structure and ground state.", "The magnetic order is undecided, since the lowest states are too close to rank with confidence."]}, "run_times": {"this_property": ["The learned potential PET-OMat, relaxations of a supercell with an antisite pair (72 atoms, 3 defect positions): 51 s on 16 vCPUs (AMD EPYC).", "r²SCAN+U relaxation in a fixed cell, 2 runs (72 atoms, 2×2×2 k-mesh, spin-polarised, 3 steps): 26 to 29 s each on 16 vCPUs (AMD EPYC).", "r²SCAN+U single point, 2 runs (72 atoms, spin-polarised): 26 s (2×2×2 k-mesh) and 71 s (3×3×3 k-mesh) on 16 vCPUs (AMD EPYC).", "r²SCAN+U single point, 2 runs (18 atoms, spin-polarised): 14 s (32 k-points) and 24 s (108 k-points) on 4 vCPUs (Intel Xeon).", "Together these used 57 vCPU-minutes.", "Its runs, timed or not, include those on the perfect crystal."]}}